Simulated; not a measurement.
{"formula": "IrGe", "space_group": "Pnma", "property": "a structure, formation energy and energy above competing phases from up to four learned potentials", "method": {"name": "a look by learned potentials, starting from the crystal as relaxed in r²SCAN", "program": "UPET 0.3.1; MACE 0.3.16; ASE 3.30", "run_in": "the learned potential PET-MAD", "as_run": ["Learned potentials relaxed the crystal again, with its symmetry kept, so the structure and all values here come from their relaxations and not from DFT's. They give no moments and no gap. This is PET-MAD's structure."], "in_general": "Up to four learned potentials, and not DFT, relax the crystal, its elements and its likeliest competing phases: PET-MAD 1.6 and PET-OMATPES, which learned r²SCAN, and PET-OMat and MACE-MPA-0, which learned PBE. The first that suits it gives the values. None has dispersion or tells magnetic orders apart. For nine in ten dense, nonmagnetic crystals, volume was within 1% of r²SCAN's, and energy above competing phases within 25 meV per atom. ASE relaxes each structure, and our own scripts compare their energies. A gas is taken as a solid, with a fixed correction to r²SCAN's gas in the potentials that learned that functional."}, "notes": ["potential | learned from | space group | volume (Å³ per atom) | formation energy (eV per atom) | height above the lowest mixture (meV per atom) | height above the formula's lowest other listed structure (meV per atom)", "Fixed settings of the potentials' relaxations of a crystal and its competing phases, unless a run says otherwise: BFGS moves the atoms and the cell together, in steps of up to 0.15 Å, until the forces are under 0.003 eV/Å or ten energies in a row lie within 0.04 meV per atom. It stops after 300 steps, or fewer in a cell of over 20 atoms, and has then settled only if its energy moved by under 2 meV per atom in the last fifth of those steps."], "structure": {"cell": {"a": 5.569, "b": 3.577, "c": 6.278}, "sites": [["Ir", "4c", 0.0013, 0.25, 0.2094], ["Ge", "4c", 0.1935, 0.25, 0.5785]], "relaxed_in": "r²SCAN", "starting_structure": "a measured one from the Crystallography Open Database"}, "values": {"volume_in_a_learned_potential_at_its_own_relaxed_structure_in_Å³_per_atom": 15.71, "formation_energy_in_a_learned_potential_at_its_own_relaxed_structures_in_eV_per_atom": -0.333, "energy_above_competing_phases_in_a_learned_potential_at_its_own_relaxed_structures_in_meV_per_atom": -24}, "notes_on_the_results": {"notes": ["Learned potentials relaxed the crystal again, with its symmetry kept, so the structure and all values here come from their relaxations and not from DFT's. They give no moments and no gap. This is PET-MAD's structure.", "Relaxed IrGe: space group Pnma, 8 atoms in the primitive cell, 15.71 Å³ per atom, 14.00 g/cm³", "{\"group\": \"Pnma\", \"cell\": {\"a\": 5.554, \"b\": 3.574, \"c\": 6.333}, \"sites\": [[\"Ir\", \"4c\", -0.0022, 0.25, 0.2103], [\"Ge\", \"4c\", 0.1938, 0.25, 0.5769]]}", "Neighbours: Ir has 6 Ge (3 at 2.48, 1 at 2.56 and 2 at 2.62 Å) and 2 Ir at 2.82 Å. Ge has 6 Ir (3 at 2.48, 1 at 2.56 and 2 at 2.62 Å) and 2 Ge at 2.96 Å.", "PET-MAD | r²SCAN | Pnma | 15.71 | −0.333 | −24 | −35", "PET-OMATPES | r²SCAN | Pnma | 15.65 | −0.353 | −48 | −56", "PET-OMat | PBE | Pnma | 16.01 | −0.321 | −42 | −50", "MACE-MPA-0 | PBE | Pnma | 15.93 | −0.330 | −36 | −76", "Each potential's energies are on its own scale. It relaxed the elements too, and the listed phases that were likeliest to compete: one compound of another formula and one other structure of this formula. In PET-MAD the energy above these competing phases is −24 meV per atom, which is the height above the mixture.", "In each potential, the lowest mixture is 90% Ir₄Ge₅ (from the Materials Project, space group P-4c2) and 10% elemental Ir (space group Fm-3m), by atoms. In each potential, the formula's lowest other listed structure is IrGe (structure by analogy, space group P6_3/mmc).", "Relaxing the crystal took 15 steps in PET-MAD, 16 steps in PET-OMATPES (from PET-MAD's result), 15 steps in PET-OMat and 11 steps in MACE-MPA-0."]}, "run_times": {"this_calculation": ["The learned potentials MACE-MPA-0, PET-MAD, PET-OMat and PET-OMATPES, relaxation in each, 7 runs: from 22 s (1 atom) to 37 s (8 atoms) on 4 vCPUs (AMD EPYC), summing to 3.5 min."]}}